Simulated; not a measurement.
{"series": "on β-Si₃N₄(0001) with 6.0 NH₂ and 6.0 NH per nm², at a grafted M–NH₂: Si₂Cl₆ binds at N–H and loses Cl as HCl", "what_changes": "the hydroxide or amide that is grafted beneath", "about": "These values are gathered from the members' own records, and the series may have further members that aren't given here. A pair of members is compared in the methods that have both. The methods disagree on it if two put it in opposite orders, each by more than any stated margin, and it's otherwise too close to tell if one is within that margin. Signs are counted likewise. A percentage is null where the mean size is within the margin. Agreement between methods doesn't show that they're right.", "quantities": [{"quantity": "the saddle's energy from the gas, in eV", "methods_and_checks": [{"for": ["Al(NH₂)₂", "Ga(NH₂)₂", "Ta(NH₂)₄"], "about": "Plane-wave PAW DFT on slabs in VASP 6.6.1, with no zero-point terms. A learned potential proposed the structures, r²SCAN+rVV10 converged them, and any other method is a single point on those. This sort of step missed our check against measurements. Against 4 measured apparent activation energies, of silanes with silica's OH and of water with Al–CH₃, with zero-point terms added, r²SCAN+rVV10 was off by 0.27 eV on average (31% of their mean size), and too low in 2. On the same structures the error was 0.26 eV (30%) in HSE06-D3(BJ), 0.28 eV (33%) in rev-vdW-DF2, 0.48 eV (56%) in RPBE. Of 5 differences over 0.3 eV between those cases, r²SCAN+rVV10 had the right sign in 3, and was off by 0.45 eV (55%) on average. One reference was measured in supercritical CO₂, and one is our slope through two measured rates. No barrier of a metal precursor, or on a nitride, was checked. As a rough test of energies, one molecule's ligand exchanges in r²SCAN+rVV10 released this share of a whole cycle's measured heat, which includes the film's condensation: 72% for Al₂O₃. These checks, and any counts of repeated searches, are from calculations in our DFT code, another code. On our DFT code's structures for 81 cases, VASP's barriers and energies differed from that code's by a mean 0.016 eV in r²SCAN+rVV10 (1.4% of their mean size), by 0.009 eV or less in HSE06-D3(BJ) and RPBE (under 1%), and by 0.031 eV in rev-vdW-DF2 (3%). In the 38 quickest of 64 cases that were repeated whole, r²SCAN+rVV10's values differed by a median 0.013 eV (1%). But three of those searches ended with another path or site, and had values up to fourfold, or 1.5 eV, apart. RPBE has no dispersion term, so can put a state that dispersion binds, as it does a large adsorbed molecule, far too high. The methods' agreement is therefore also counted without it."}, {"for": ["Si(NH₂)₃"], "about": "Plane-wave PAW DFT on slabs in VASP 6.6.1, with no zero-point terms. A learned potential proposed the structures, r²SCAN+rVV10 converged them, and any other method is a single point on those. This sort of step missed our check against measurements. Against 4 measured apparent activation energies, of silanes with silica's OH and of water with Al–CH₃, with zero-point terms added, r²SCAN+rVV10 was off by 0.27 eV on average (31% of their mean size), and too low in 2. On the same structures the error was 0.26 eV (30%) in HSE06-D3(BJ), 0.28 eV (33%) in rev-vdW-DF2, 0.48 eV (56%) in RPBE. Of 5 differences over 0.3 eV between those cases, r²SCAN+rVV10 had the right sign in 3, and was off by 0.45 eV (55%) on average. One reference was measured in supercritical CO₂, and one is our slope through two measured rates. No barrier of a metal precursor, or on a nitride, was checked. As a rough test of energies, one molecule's ligand exchanges in r²SCAN+rVV10 released this share of a whole cycle's measured heat, which includes the film's condensation: 72% for Al₂O₃. These checks, and any counts of repeated searches, are from calculations in our DFT code, another code. On our DFT code's structures for 81 cases, VASP's barriers and energies differed from that code's by a mean 0.016 eV in r²SCAN+rVV10 (1.4% of their mean size), by 0.009 eV or less in HSE06-D3(BJ) and RPBE (under 1%), and by 0.031 eV in rev-vdW-DF2 (3%). In the 38 quickest of 64 cases that were repeated whole, r²SCAN+rVV10's values differed by a median 0.013 eV (1%). But three of those searches ended with another path or site, and had values up to fourfold, or 1.5 eV, apart. RPBE has no dispersion term, so can put a state that dispersion binds, as it does a large adsorbed molecule, far too high. The methods' agreement is therefore also counted without it. A value “on a cluster” is a hybrid's on the slab, corrected to the named method on a cluster that is cut from it, and so isn't independent of that hybrid's."}], "members": [{"member": "Al(NH₂)₂", "note": "Its own record lists a doubt.", "r²SCAN+rVV10": -0.33, "HSE06-D3(BJ)": -0.39, "rev-vdW-DF2": -0.28, "RPBE": 0.37}, {"member": "Ga(NH₂)₂", "note": "Its value was withheld."}, {"member": "Si(NH₂)₃", "r²SCAN+rVV10": -0.67, "CCSD(T) on a cluster": -0.66, "HSE06-D3(BJ)": -0.77, "rev-vdW-DF2": -0.62, "RPBE": 0.54, "ωB97M-V on a cluster": -0.66}, {"member": "Ta(NH₂)₄", "note": "Its own record lists a doubt.", "r²SCAN+rVV10": -0.46, "HSE06-D3(BJ)": -0.53, "rev-vdW-DF2": -0.37, "RPBE": 0.75}], "agreement": {"margin": 0.03, "all methods but RPBE and CCSD(T) on a cluster and ωB97M-V on a cluster": {"on_each_member's_sign": {"agree": 3, "disagree": 0}, "on_each_pair's_order": {"agree": 3, "disagree": 0}}, "all methods": {"on_each_member's_sign": {"agree": 0, "disagree": 3}, "on_each_pair's_order": {"agree": 1, "disagree": 2}}, "HSE06-D3(BJ) against r²SCAN+rVV10": {"on_each_member's_sign": {"agree": 3, "disagree": 0}, "on_each_pair's_order": {"agree": 3, "disagree": 0}, "mean_difference": -0.0767, "mean_absolute_difference_as_percent_of_the_mean_size": 15.8, "mean_absolute_difference_in_changes_between_members_as_percent_of_their_mean_size": 11.8}, "rev-vdW-DF2 against r²SCAN+rVV10": {"on_each_member's_sign": {"agree": 3, "disagree": 0}, "on_each_pair's_order": {"agree": 3, "disagree": 0}, "mean_difference": 0.0633, "mean_absolute_difference_as_percent_of_the_mean_size": 13.0, "mean_absolute_difference_in_changes_between_members_as_percent_of_their_mean_size": 11.8}, "RPBE against r²SCAN+rVV10": {"on_each_member's_sign": {"agree": 0, "disagree": 3}, "on_each_pair's_order": {"agree": 1, "disagree": 2}, "mean_difference": 1.04, "mean_absolute_difference_as_percent_of_the_mean_size": 213.7, "mean_absolute_difference_in_changes_between_members_as_percent_of_their_mean_size": 150.0}}}, {"quantity": "the adsorption energy, in eV", "methods_and_checks": [{"for": ["Al(NH₂)₂", "Ga(NH₂)₂", "Ta(NH₂)₄"], "about": "Plane-wave PAW DFT on slabs in VASP 6.6.1, with no zero-point terms. A learned potential proposed the structures, r²SCAN+rVV10 converged them, and any other method is a single point on those. This sort of step missed our check against measurements. Against 4 measured apparent activation energies, of silanes with silica's OH and of water with Al–CH₃, with zero-point terms added, r²SCAN+rVV10 was off by 0.27 eV on average (31% of their mean size), and too low in 2. On the same structures the error was 0.26 eV (30%) in HSE06-D3(BJ), 0.28 eV (33%) in rev-vdW-DF2, 0.48 eV (56%) in RPBE. Of 5 differences over 0.3 eV between those cases, r²SCAN+rVV10 had the right sign in 3, and was off by 0.45 eV (55%) on average. One reference was measured in supercritical CO₂, and one is our slope through two measured rates. No barrier of a metal precursor, or on a nitride, was checked. As a rough test of energies, one molecule's ligand exchanges in r²SCAN+rVV10 released this share of a whole cycle's measured heat, which includes the film's condensation: 72% for Al₂O₃. These checks, and any counts of repeated searches, are from calculations in our DFT code, another code. On our DFT code's structures for 81 cases, VASP's barriers and energies differed from that code's by a mean 0.016 eV in r²SCAN+rVV10 (1.4% of their mean size), by 0.009 eV or less in HSE06-D3(BJ) and RPBE (under 1%), and by 0.031 eV in rev-vdW-DF2 (3%). In the 38 quickest of 64 cases that were repeated whole, r²SCAN+rVV10's values differed by a median 0.013 eV (1%). But three of those searches ended with another path or site, and had values up to fourfold, or 1.5 eV, apart. RPBE has no dispersion term, so can put a state that dispersion binds, as it does a large adsorbed molecule, far too high. The methods' agreement is therefore also counted without it."}, {"for": ["Si(NH₂)₃"], "about": "Plane-wave PAW DFT on slabs in VASP 6.6.1, with no zero-point terms. A learned potential proposed the structures, r²SCAN+rVV10 converged them, and any other method is a single point on those. This sort of step missed our check against measurements. Against 4 measured apparent activation energies, of silanes with silica's OH and of water with Al–CH₃, with zero-point terms added, r²SCAN+rVV10 was off by 0.27 eV on average (31% of their mean size), and too low in 2. On the same structures the error was 0.26 eV (30%) in HSE06-D3(BJ), 0.28 eV (33%) in rev-vdW-DF2, 0.48 eV (56%) in RPBE. Of 5 differences over 0.3 eV between those cases, r²SCAN+rVV10 had the right sign in 3, and was off by 0.45 eV (55%) on average. One reference was measured in supercritical CO₂, and one is our slope through two measured rates. No barrier of a metal precursor, or on a nitride, was checked. As a rough test of energies, one molecule's ligand exchanges in r²SCAN+rVV10 released this share of a whole cycle's measured heat, which includes the film's condensation: 72% for Al₂O₃. These checks, and any counts of repeated searches, are from calculations in our DFT code, another code. On our DFT code's structures for 81 cases, VASP's barriers and energies differed from that code's by a mean 0.016 eV in r²SCAN+rVV10 (1.4% of their mean size), by 0.009 eV or less in HSE06-D3(BJ) and RPBE (under 1%), and by 0.031 eV in rev-vdW-DF2 (3%). In the 38 quickest of 64 cases that were repeated whole, r²SCAN+rVV10's values differed by a median 0.013 eV (1%). But three of those searches ended with another path or site, and had values up to fourfold, or 1.5 eV, apart. RPBE has no dispersion term, so can put a state that dispersion binds, as it does a large adsorbed molecule, far too high. The methods' agreement is therefore also counted without it. A value “on a cluster” is a hybrid's on the slab, corrected to the named method on a cluster that is cut from it, and so isn't independent of that hybrid's."}], "members": [{"member": "Al(NH₂)₂", "note": "Its own record lists a doubt.", "r²SCAN+rVV10": -1.7, "HSE06-D3(BJ)": -1.88, "rev-vdW-DF2": -1.66, "RPBE": -0.41}, {"member": "Ga(NH₂)₂", "note": "Its own record lists a doubt.", "r²SCAN+rVV10": -1.71, "HSE06-D3(BJ)": -1.8, "rev-vdW-DF2": -1.64, "RPBE": -0.48}, {"member": "Si(NH₂)₃", "r²SCAN+rVV10": -1.03, "CCSD(T) on a cluster": -1.05, "HSE06-D3(BJ)": -1.15, "rev-vdW-DF2": -0.99, "RPBE": 0.4, "ωB97M-V on a cluster": -1.13}, {"member": "Ta(NH₂)₄", "note": "Its own record lists a doubt.", "r²SCAN+rVV10": -1.58, "HSE06-D3(BJ)": -1.7, "rev-vdW-DF2": -1.47, "RPBE": -0.08}], "agreement": {"margin": 0.03, "all methods but RPBE and CCSD(T) on a cluster and ωB97M-V on a cluster": {"on_each_member's_sign": {"agree": 4, "disagree": 0}, "on_each_pair's_order": {"agree": 5, "disagree": 0, "too_close_to_tell": 1}}, "all methods": {"on_each_member's_sign": {"agree": 3, "disagree": 1}, "on_each_pair's_order": {"agree": 5, "disagree": 1}}, "HSE06-D3(BJ) against r²SCAN+rVV10": {"on_each_member's_sign": {"agree": 4, "disagree": 0}, "on_each_pair's_order": {"agree": 5, "disagree": 0, "too_close_to_tell": 1}, "mean_difference": -0.127, "mean_absolute_difference_as_percent_of_the_mean_size": 8.5, "mean_absolute_difference_in_changes_between_members_as_percent_of_their_mean_size": 12.5}, "rev-vdW-DF2 against r²SCAN+rVV10": {"on_each_member's_sign": {"agree": 4, "disagree": 0}, "on_each_pair's_order": {"agree": 5, "disagree": 0, "too_close_to_tell": 1}, "mean_difference": 0.065, "mean_absolute_difference_as_percent_of_the_mean_size": 4.3, "mean_absolute_difference_in_changes_between_members_as_percent_of_their_mean_size": 11.1}, "RPBE against r²SCAN+rVV10": {"on_each_member's_sign": {"agree": 3, "disagree": 1}, "on_each_pair's_order": {"agree": 5, "disagree": 0, "too_close_to_tell": 1}, "mean_difference": 1.36, "mean_absolute_difference_as_percent_of_the_mean_size": 90.5, "mean_absolute_difference_in_changes_between_members_as_percent_of_their_mean_size": 44.0}}}, {"quantity": "the reaction energy, in eV", "methods_and_checks": [{"for": ["Al(NH₂)₂", "Ga(NH₂)₂", "Ta(NH₂)₄"], "about": "Plane-wave PAW DFT on slabs in VASP 6.6.1, with no zero-point terms. A learned potential proposed the structures, r²SCAN+rVV10 converged them, and any other method is a single point on those. This sort of step missed our check against measurements. Against 4 measured apparent activation energies, of silanes with silica's OH and of water with Al–CH₃, with zero-point terms added, r²SCAN+rVV10 was off by 0.27 eV on average (31% of their mean size), and too low in 2. On the same structures the error was 0.26 eV (30%) in HSE06-D3(BJ), 0.28 eV (33%) in rev-vdW-DF2, 0.48 eV (56%) in RPBE. Of 5 differences over 0.3 eV between those cases, r²SCAN+rVV10 had the right sign in 3, and was off by 0.45 eV (55%) on average. One reference was measured in supercritical CO₂, and one is our slope through two measured rates. No barrier of a metal precursor, or on a nitride, was checked. As a rough test of energies, one molecule's ligand exchanges in r²SCAN+rVV10 released this share of a whole cycle's measured heat, which includes the film's condensation: 72% for Al₂O₃. These checks, and any counts of repeated searches, are from calculations in our DFT code, another code. On our DFT code's structures for 81 cases, VASP's barriers and energies differed from that code's by a mean 0.016 eV in r²SCAN+rVV10 (1.4% of their mean size), by 0.009 eV or less in HSE06-D3(BJ) and RPBE (under 1%), and by 0.031 eV in rev-vdW-DF2 (3%). In the 38 quickest of 64 cases that were repeated whole, r²SCAN+rVV10's values differed by a median 0.013 eV (1%). But three of those searches ended with another path or site, and had values up to fourfold, or 1.5 eV, apart. RPBE has no dispersion term, so can put a state that dispersion binds, as it does a large adsorbed molecule, far too high. The methods' agreement is therefore also counted without it."}, {"for": ["Si(NH₂)₃"], "about": "Plane-wave PAW DFT on slabs in VASP 6.6.1, with no zero-point terms. A learned potential proposed the structures, r²SCAN+rVV10 converged them, and any other method is a single point on those. This sort of step missed our check against measurements. Against 4 measured apparent activation energies, of silanes with silica's OH and of water with Al–CH₃, with zero-point terms added, r²SCAN+rVV10 was off by 0.27 eV on average (31% of their mean size), and too low in 2. On the same structures the error was 0.26 eV (30%) in HSE06-D3(BJ), 0.28 eV (33%) in rev-vdW-DF2, 0.48 eV (56%) in RPBE. Of 5 differences over 0.3 eV between those cases, r²SCAN+rVV10 had the right sign in 3, and was off by 0.45 eV (55%) on average. One reference was measured in supercritical CO₂, and one is our slope through two measured rates. No barrier of a metal precursor, or on a nitride, was checked. As a rough test of energies, one molecule's ligand exchanges in r²SCAN+rVV10 released this share of a whole cycle's measured heat, which includes the film's condensation: 72% for Al₂O₃. These checks, and any counts of repeated searches, are from calculations in our DFT code, another code. On our DFT code's structures for 81 cases, VASP's barriers and energies differed from that code's by a mean 0.016 eV in r²SCAN+rVV10 (1.4% of their mean size), by 0.009 eV or less in HSE06-D3(BJ) and RPBE (under 1%), and by 0.031 eV in rev-vdW-DF2 (3%). In the 38 quickest of 64 cases that were repeated whole, r²SCAN+rVV10's values differed by a median 0.013 eV (1%). But three of those searches ended with another path or site, and had values up to fourfold, or 1.5 eV, apart. RPBE has no dispersion term, so can put a state that dispersion binds, as it does a large adsorbed molecule, far too high. The methods' agreement is therefore also counted without it. A value “on a cluster” is a hybrid's on the slab, corrected to the named method on a cluster that is cut from it, and so isn't independent of that hybrid's."}], "members": [{"member": "Al(NH₂)₂", "note": "Its own record lists a doubt.", "r²SCAN+rVV10": -0.88, "HSE06-D3(BJ)": -1.11, "rev-vdW-DF2": -0.87, "RPBE": 0.03}, {"member": "Ga(NH₂)₂", "note": "Its own record lists a doubt.", "r²SCAN+rVV10": -0.79, "HSE06-D3(BJ)": -0.96, "rev-vdW-DF2": -0.78, "RPBE": 0.01}, {"member": "Si(NH₂)₃", "r²SCAN+rVV10": -0.42, "HSE06-D3(BJ)": -0.55, "rev-vdW-DF2": -0.4, "RPBE": 0.31}, {"member": "Ta(NH₂)₄", "note": "Its own record lists a doubt.", "r²SCAN+rVV10": -0.43, "HSE06-D3(BJ)": -0.54, "rev-vdW-DF2": -0.35, "RPBE": 0.33}], "agreement": {"margin": 0.03, "all methods but RPBE": {"on_each_member's_sign": {"agree": 4, "disagree": 0}, "on_each_pair's_order": {"agree": 5, "disagree": 0, "too_close_to_tell": 1}}, "all methods": {"on_each_member's_sign": {"agree": 0, "disagree": 2, "too_close_to_tell": 2}, "on_each_pair's_order": {"agree": 4, "disagree": 0, "too_close_to_tell": 2}}, "HSE06-D3(BJ) against r²SCAN+rVV10": {"on_each_member's_sign": {"agree": 4, "disagree": 0}, "on_each_pair's_order": {"agree": 5, "disagree": 0, "too_close_to_tell": 1}, "mean_difference": -0.16, "mean_absolute_difference_as_percent_of_the_mean_size": 25.4, "mean_absolute_difference_in_changes_between_members_as_percent_of_their_mean_size": 23.0}, "rev-vdW-DF2 against r²SCAN+rVV10": {"on_each_member's_sign": {"agree": 4, "disagree": 0}, "on_each_pair's_order": {"agree": 5, "disagree": 0, "too_close_to_tell": 1}, "mean_difference": 0.03, "mean_absolute_difference_as_percent_of_the_mean_size": 4.8, "mean_absolute_difference_in_changes_between_members_as_percent_of_their_mean_size": 12.6}, "RPBE against r²SCAN+rVV10": {"on_each_member's_sign": {"agree": 0, "disagree": 2, "too_close_to_tell": 2}, "on_each_pair's_order": {"agree": 4, "disagree": 0, "too_close_to_tell": 2}, "mean_difference": 0.8, "mean_absolute_difference_as_percent_of_the_mean_size": 127.0, "mean_absolute_difference_in_changes_between_members_as_percent_of_their_mean_size": 33.3}}}]}